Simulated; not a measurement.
{"formula": "PaIBr", "space_group": "C2/m", "property": "refractive index and optical absorption", "method": {"name": "r²SCAN+rVV10 by independent particles, moved to HSE06's gap, without excitons, local fields, phonons or spin–orbit coupling", "program": "dft", "known_error": "We have no test on magnets, and in our tests on 54 other crystals with direct gaps over 1.2 eV, it missed the refractive index measured below the gap by 3% on average."}, "notes": ["Spin–orbit coupling, which is left out, splits a partly filled f shell, and may change the gap and this spectrum markedly.", "The onsets share the error of HSE06's gap. We have no test on such magnets, and in our tests on four magnetic dioxides of actinides HSE06 missed the measured gap by 0.3 eV on average.", "The remaining notes are on the crystal's structure and ground state.", "Few compounds of Pa have been made, so a missing competing phase is likelier than usual.", "A partly filled 5f shell has several states in r²SCAN, and a calculation can end in one that is up to 0.1 eV per atom above the lowest, with another gap and another ranking of the magnetic orders.", "r²SCAN puts the filled 5f levels of protactinium too high and the empty ones too low, so the real gap may be much wider than r²SCAN's, as it was by 1.5 to 2 eV in our tests of three dioxides.", "r²SCAN+rVV10 can choose the wrong magnetic order, or give one to a crystal that really has none."], "caution": "Some of these results are doubtful; see the notes after them.", "values": {"refractive_index_at_long_wavelengths": 4.47, "electronic_permittivity": 19.9, "refractive_index_at_589_nm": 2.87, "refractive_index_at_589_nm_by_polarisation": {"along c": 2.63, "along b": 3.28, "perpendicular to the bc plane": 2.77}, "birefringence_at_long_wavelengths": 2.389, "birefringence_at_589_nm": 0.652, "abbe_number": null, "onset_of_direct_absorption_at_1_per_μm_eV": 0.52, "onset_above_band_gap_eV": 0.16, "onset_of_direct_absorption_at_10_per_μm_eV": 0.6, "direct_absorption_at_589_nm_per_μm": 34, "efficiency_of_an_ideal_solar_cell_0.5_μm_thick_by_direct_absorption_percent": 7.7}, "structure": {"cell": {"a": 16.551, "b": 3.732, "c": 6.456, "beta": 110.54}, "sites": [["Pa", "4i", 0.25, 0, 0.2396], ["I", "4i", 0.3958, 0, 0.7147], ["Br", "4i", 0.1158, 0, 0.7949]], "relaxed_in": "r²SCAN+rVV10", "starting_structure": "a calculated one from the Alexandria database"}, "ground_state": {"method": "r²SCAN+rVV10", "program": "dft", "energy_above_hull_meV_per_atom": 66, "magnetic_order": "antiferromagnetic"}, "notes_on_the_results": {"notes": ["Every transition is moved up by 0.19 eV, which makes the least direct gap 0.52 eV, as in HSE06. The band gap in HSE06 is 0.36 eV, and without phonons nothing is absorbed between the two.", "The transition across r²SCAN+rVV10's least direct gap is weak: its Kane energy 2|p|²/m is 0.01 eV, as a mean over polarisations. The first transition at that point whose mean Kane energy is 1 eV or more lies 2.02 eV higher. But absorption is strong just above that gap, so the transition across the least direct gap doesn't describe the edge.", "The polarisations' onsets lie close together: their spread, from where one reaches 1 per μm to where all do, is 0.02 eV.", "Up to 8 eV, the mean ε₂, smoothed by 0.1 eV, has peaks of 18 at 0.7 eV, 9.0 at 2.2 eV and 3.8 at 4.7 eV.", "Light of 589 nm lies above the direct gap, so the index there is the real part of a complex one, which we haven't tested and which can change fast with the wavelength. The mean index rises by 0.1177 from 656 to 486 nm, for an Abbe number of 15.9, which doesn't count, since the crystal absorbs at or near those wavelengths.", "Sunlight (AM1.5G) offers 67.4 mA/cm² above the band gap of 0.36 eV, of which a film 500 nm thick on a mirror, with no reflection at its front, absorbs 66.0 by direct transitions. With only the radiative loss of a perfect absorber with that gap, a film's efficiency would be 7.7%.", "In a magnet one shift for all transitions is crude, and those within an ion's own shell, which colour many such crystals, are missing. Local fields would lower the index and the absorption most for light polarised perpendicular to its layers. In our tests on four layered semiconductors, that index less the one within the layers was 0.2 to 0.6 too high, so a large birefringence may be half the real one, and a small one many times too small or of the wrong sign. With Pa, spin–orbit coupling could lower the edge by anything from almost nothing to about 1.2 eV, and no value from this spectrum is corrected for that. If p, d or f levels of Pa and I form a band edge, spin–orbit coupling mixes them, which can brighten a weak or forbidden transition, though not one that parity forbids. r²SCAN+rVV10 misplaces the f levels of Pa, so the transitions from or to them are unreliable.", "Where absorption is strong near so narrow a direct gap, a small error in that gap changes the index greatly, even at long wavelengths. So the index, the permittivity and any birefringence may be far off.", "The remaining notes are on the crystal's structure and ground state.", "The crystal's relaxation began in space group P-1 with 6 atoms in the primitive cell, and ended within 0.03 Å of the higher symmetry of space group C2/m.", "The ground state's moments on protactinium are the spins alone, without the orbital moments that spin–orbit coupling brings. The real moments on protactinium, and their order, may be quite different, or they may vanish."]}, "run_times": {"this_property": ["HSE06 single point with band energies, 11 runs (12 atoms, 24 k-points, spin-polarised): from 31 min (bands at 14 k-points) to 88 min (bands at 15 k-points) on 16 vCPUs, summing to 12 h.", "PBEsol+U single point, with its SCF unconverged (12 atoms, 8 k-points, spin-polarised): 7.0 min on 4 vCPUs (Intel Xeon).", "PBEsol+U single point, 2 runs (12 atoms, 8 k-points, spin-polarised): 33 s to 8.1 min each on 4 vCPUs (Intel Xeon).", "PBEsol+U search for the lowest filling of the orbitals (12 atoms, 8 k-points, spin-polarised, light settings): 8.4 min on 4 vCPUs (Intel Xeon).", "r²SCAN+rVV10 single point with independent-particle optics, 2 runs (12 atoms, 120 k-points, spin-polarised): 98 s (1 k-point for the optics, 65 empty bands) and 45 min (114 empty bands, k·p interpolation between the k-points) on 16 vCPUs (Intel Xeon).", "Together these used 209 vCPU-hours."]}}